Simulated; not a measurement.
{"kind": "the pinning of a ferroelectric domain wall by a point defect", "material": "LiNbO₃", "phase": "the lithium niobate structure (R3c, on hexagonal axes), whose non-polar parent is R-3c", "condition": "on its own relaxed lattice", "wall": "180° wall on (11-20), the Y wall", "defect": "Hf in place of Nb, with a charge of −1", "site": "at (0, 0, 0) of the non-polar parent's rhombohedral cell", "method": "Plane-wave PAW DFT at 0 K, with no applied field and no zero-point energy, in our DFT code, whose builds are named with the runs below. The main method is r²SCAN+rVV10, on whose forces the structures were relaxed. The periodic cell has 220 sites and two walls, and is 28 Å long. Its vectors are held at the clean cell's, midway through a step. The defect repeats every 8.9 Å along the wall, one to 82 Å², and every energy is for that area. A uniform background balances its charge, with no correction. Its images make a charged sheet, whose field can attract a wall that is more polarisable than a domain. One wall was put at 4 places, 2.6 Å apart. At each, the defect began on its own site, wherever the switching had carried that, and its diffusion wasn't searched. Deep in a domain the defect lies 9.0 Å or more from either wall. Each time DFT relaxed it, the learned potential PET-MAD then relaxed 11 shaken copies, and DFT tried the lowest other forms that it found, and those from the wall's other places, if any. A wall's stated distance leaves out any slide or lean of under a fifth of a step. At its lowest place, the host's moves and any empty site count from a clean cell whose wall lies only about there, which can shift them by 0.1 Å or more. A climbing elastic band joins each place to the next. It began on the clean wall's path, and on another too where PET-MAD found a lower one from other orders of the moving rows. The values in r²SCAN, PBEsol, LDA and HSE06 are single points on the main method's structures, stretched to each one's own lattice, which tend to agree better than separate relaxations would. A step has separate humps for Li's and Nb's crossings, and the LDA's higher one can differ from the main method's, so no barrier is given in the LDA, and its energies at the bands' tops may lie under its own tops. Our DFT code's energies are on a shifted 2×2×1 k-mesh, at a cutoff of 540 eV (510 in HSE06). Its search for lower electronic states was on for each of those points, which were closed shells, without spin.", "numerical_checks": "For 55 cases in AlN, GaN and ZnO, a cell of 1.5 or 2 times the area, with longer columns, changed 54 bindings by 0.012 eV on average (7% of their mean size, and 0.15 eV at most, though some under 0.04 eV rose by half or more), and one by 0.22 eV, or 46% (GaN's N vacancy with a charge of +3, which took another form in the wider cell). But the barrier through the defect, less the clean wall's, fell in 46 of the 47 that have one, on average by about 100% of its mean size, and in nine enough to change its sign. For three defects in PbTiO₃, at 2.25 times the area, those two changes were 27% and 87%. For six at HfO₂'s Pbca wall, at twice the area, they were 7% and 104%, and for a charged vacancy the second changed sign. At another of HfO₂'s (010) walls three bindings fell by 8 to 38%, most for a charged vacancy that had held the wall partway through a step. So barriers, and such bindings, hold only for the cell that is named. Other walls of fluorites, and the niobates, hadn't been compared so. In 16 cases VASP's bindings on the same structures differed by 4% on average. Three times as many shaken copies changed none of 15 defects in AlN, HfO₂ and PbTiO₃ by over 1 meV, but shakes can miss a lower form altogether. Only fluorites can have had such starts, and the method says if they did. ", "series": ["The 180° wall on (11-20), the Y wall, in LiNbO₃, on its own relaxed lattice, with a defect at (0, 0, 0) of the non-polar parent's rhombohedral cell, in a supercell of 220 sites, changing the defect"], "lab_check": "No measured barrier or binding energy was found, nor any directly measured wall energy, so those are unchecked. The main method met all three marks on walls' structure, which were set beforehand. Across LiNbO₃'s Y wall Nb's shift changes by 55.5 pm, against an imaged 55 (1% more), and goes from −90% to +90% in 4.8 Å, against 2.6 to 5.2 (arXiv:1807.06525). The Y wall is 11% lower than the X wall, and is the one that real domains favour (as quoted in arXiv:1611.02059).", "frame": "The wall lies in the xy plane, with the domain A above it and B below, and a step moves it upwards, so that B grows. From the non-polar parent, A's cations are shifted against its anions towards +x, and B's towards −x, and at a 90° wall both towards +z as well. A row is a line of atoms along x.", "meanings": "The binding energy is how far the lowest of the wall's places lies below the defect deep in the domain that it prefers. It's about zero or negative for a defect that repels the wall. The highest climb is the largest rise from any place to a later one as the wall passes, where steps beyond those calculated are taken to have the clean barrier.", "binding_energy_eV": {"r²SCAN+rVV10": 0.092, "r²SCAN": 0.094, "PBEsol": 0.073, "LDA": 0.06, "HSE06": 0.094}, "energy_deep_in_B_less_that_deep_in_A_eV": {"r²SCAN+rVV10": 0.001, "r²SCAN": 0.0, "PBEsol": 0.002, "LDA": 0.003, "HSE06": 0.0}, "clean_wall's_barrier_eV": {"r²SCAN+rVV10": 0.212, "r²SCAN": 0.214, "PBEsol": 0.172}, "barrier_of_the_step_through_the_defect_upwards_and_downwards_eV": {"r²SCAN+rVV10": [0.153, 0.153], "r²SCAN": [0.141, 0.142], "PBEsol": [0.128, 0.127], "HSE06": [0.124, 0.125]}, "highest_climb_to_pass_the_defect_upwards_and_downwards_eV": {"r²SCAN+rVV10": [0.305, 0.304], "r²SCAN": [0.308, 0.308], "PBEsol": [0.246, 0.244], "HSE06": [0.314, 0.314]}, "as_the_wall_passes": {"states": ["defect deep in A", "wall 3.9 Å below the defect", "top of band 1", "wall 1.3 Å below the defect", "top of band 2", "wall 1.3 Å above the defect", "top of band 3", "wall 3.8 Å above the defect", "defect deep in B"], "energies_eV": {"r²SCAN+rVV10": [0.0, -0.055, 0.15, -0.092, 0.062, -0.092, 0.119, -0.055, 0.001], "r²SCAN": [0.0, -0.057, 0.144, -0.094, 0.048, -0.094, 0.103, -0.058, 0.0], "PBEsol": [0.0, -0.045, 0.126, -0.073, 0.055, -0.072, 0.101, -0.043, 0.002], "LDA": [0.0, -0.035, 0.119, -0.06, 0.078, -0.059, 0.128, -0.031, 0.003], "HSE06": [0.0, -0.058, 0.142, -0.094, 0.03, -0.095, 0.083, -0.059, 0.0]}}, "in_r²SCAN+rVV10": {"clean_wall_energy_mJ_per_m2": 174, "single_domain": {"lattice_Å": {"a": 5.117, "c": 13.838}, "change_of_polarisation_as_the_wall_passes_by_Berry_phases_µC_per_cm2": 165.4}, "deep_in_A": {"Hf in place of Nb": {"distances_to_the_nearest_counter_ions_Å": [2.0, 2.0, 2.01, 2.14, 2.14, 2.14], "Bader_charge": 2.72}, "furthest_move_of_a_host_atom": "O, by 0.12 Å"}, "deep_in_B": {"Hf in place of Nb": {"distances_to_the_nearest_counter_ions_Å": [2.0, 2.0, 2.01, 2.14, 2.14, 2.14], "Bader_charge": 2.72}, "furthest_move_of_a_host_atom": "O, by 0.12 Å"}, "at_the_lowest_of_the_wall's_places": {"Hf in place of Nb": {"distances_to_the_nearest_counter_ions_Å": [2.03, 2.03, 2.03, 2.08, 2.11, 2.12], "Bader_charge": 2.73}, "furthest_move_of_a_host_atom": "O, by 0.12 Å"}}, "from_the_last_filled_level_to_the_first_empty_one_on_the_k-mesh_deep_in_A_deep_in_B_and_at_the_lowest_place_eV": {"r²SCAN+rVV10": [3.58, 3.58, 3.52], "HSE06": [4.57, 4.57, 4.52], "with_the_walls_and_no_defect": {"r²SCAN+rVV10": 3.61, "HSE06": 4.6}}, "structure_in_r²SCAN+rVV10": {"about": "The atoms within 3.9 Å of the defect at the lowest of the wall's places, in Å from it.", "atoms": ["Hf 0.000 0.000 0.000", "O 1.031 1.603 -0.688", "O 0.998 -0.185 1.757", "O 1.142 -1.386 -0.952", "O -1.242 0.206 -1.661", "O -1.376 -1.432 0.704", "O -1.340 1.347 0.931", "Li -2.971 -0.024 0.026", "Li -0.624 -1.419 2.579", "Li -0.652 2.960 0.022", "Li 0.514 1.502 -2.598", "Li 1.663 1.501 2.564", "Li 1.706 -3.002 0.040", "Li -1.835 -1.435 -2.597", "O 0.981 -2.893 1.902", "O 0.979 3.140 1.554", "Nb 2.114 -1.498 -2.553", "O -1.236 -3.066 -1.630", "O -1.138 2.958 -1.931", "Nb -2.284 -2.935 0.006", "Nb 2.313 2.924 -0.033", "Nb 2.364 -1.375 2.540", "Nb -2.245 1.542 2.557", "O 1.212 -0.131 -3.558", "O 3.294 1.651 0.983", "O 3.311 -1.649 0.939", "O -1.363 0.189 3.570", "Nb -2.462 1.433 -2.586"]}, "run_times": ["r²SCAN+rVV10 relaxation of the unit cell in our DFT code, with starts or steps proposed by the learned potential PET-MAD, and its Berry phases (10 atoms): 77 s on 8 vCPUs (AMD EPYC).", "r²SCAN+rVV10 relaxations and elastic bands of a clean wall in our DFT code, with starts or steps proposed by the learned potential PET-MAD (110 atoms): 1,343 s on 8 vCPUs (AMD EPYC).", "r²SCAN+rVV10 single points in our DFT code, with a search for lower electronic states, 3 runs (110 to 220 atoms): 279 to 3,563 s each on 16 vCPUs (AMD EPYC, Intel Xeon).", "r²SCAN+rVV10 relaxations and elastic bands of the clean wall in the defect's cell, in our DFT code, with starts or steps proposed by the learned potential PET-MAD (220 atoms): 1,283 s on 32 vCPUs (AMD EPYC).", "r²SCAN+rVV10 relaxations of the defect with the wall at one place, in our DFT code, with starts or steps proposed by the learned potential PET-MAD, 6 runs (220 atoms): 216 to 618 s each on 16 vCPUs (AMD EPYC, Intel Xeon).", "r²SCAN+rVV10 relaxations in our DFT code, where the defect's forms at the wall's places differed, from each other's: 7 s on 16 vCPUs (Intel Xeon).", "r²SCAN+rVV10 elastic bands of one step of the wall, in our DFT code, with starts or steps proposed by the learned potential PET-MAD, 3 runs (220 atoms): 2,403 to 5,617 s each on 16 vCPUs (AMD EPYC, Intel Xeon).", "r²SCAN relaxation of the unit cell in our DFT code, with starts or steps proposed by the learned potential PET-MAD, and its Berry phases (10 atoms): 94 s on 8 vCPUs (AMD EPYC).", "r²SCAN single points in our DFT code, with a search for lower electronic states, 2 runs (220 atoms): 487 to 1,104 s each on 16 vCPUs (AMD EPYC).", "PBEsol relaxation of the unit cell in our DFT code, with starts or steps proposed by the learned potential PET-MAD, and its Berry phases (10 atoms): 50 s on 8 vCPUs (AMD EPYC).", "PBEsol single points in our DFT code, with a search for lower electronic states, 2 runs (220 atoms): 149 to 294 s each on 16 vCPUs (AMD EPYC, Intel Xeon).", "LDA relaxation of the unit cell in our DFT code, with starts or steps proposed by the learned potential PET-MAD, and its Berry phases (10 atoms): 43 s on 8 vCPUs (AMD EPYC).", "LDA single points in our DFT code, with a search for lower electronic states, 2 runs (220 atoms): 140 to 220 s each on 16 vCPUs (AMD EPYC, AMD EPYC 9R45).", "HSE06 relaxation of the unit cell in our DFT code, with starts or steps proposed by the learned potential PET-MAD (10 atoms): 138 s on 8 vCPUs (AMD EPYC).", "HSE06 single points in our DFT code, with a search for lower electronic states (220 atoms): 99 s on one H200.", "HSE06 single points in our DFT code, with a search for lower electronic states (220 atoms): 158 s on one H100."]}